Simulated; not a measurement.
{"material": "amorphous Ga₂₂S₃₀Se₂₇Te₂₁", "nominal_atomic_percent": {"Ga": 22.0, "S": 30.0, "Se": 27.0, "Te": 21.0}, "how_its_cells_were_made": "A learned potential (a NEP) cooled 6 melts of about 100 atoms (starting temperature 1200 K) at 0.7 K/ps, under 0.3 GPa, and another, PET-MAD, annealed them. VASP, in r²SCAN+rVV10 without spin, then relaxed each glass's atoms and volume at 0 K. The melts were cooled under a load, which was chosen to bring six trial glasses near their measured densities. So fast a quench leaves more disorder than a real glass has, and the composition may really crystallise or unmix.", "cell": "Number 5 of 6. One cell's values scatter about the glass's.", "atoms_in_the_cell": {"Ga": 22, "S": 30, "Se": 27, "Te": 21}, "structure": {"method": "A learned potential's quench, last relaxed in r²SCAN+rVV10 by our DFT code.", "cubic_cell_side_angstrom": 14.259, "positions_angstrom": {"Ga": [[9.11, 8.49, 12.78], [3.42, 12.11, 0.21], [1.17, 4.42, 8.18], [3.43, 0.86, 2.46], [2.49, 5.6, 11.11], [3.03, 3.39, 14.08], [2.84, 8.71, 9.37], [12.81, 11.7, 4.1], [4.61, 0.85, 13.22], [11.86, 4.27, 8.87], [0.87, 0.41, 0.1], [2.82, 11.89, 7.97], [1.0, 9.7, 5.81], [0.69, 3.44, 2.35], [1.36, 13.27, 5.87], [12.99, 7.76, 3.91], [11.22, 7.99, 10.06], [6.05, 3.95, 12.19], [2.2, 2.24, 5.47], [5.97, 6.88, 10.0], [9.04, 4.82, 10.47], [13.23, 6.13, 6.86]], "S": [[3.62, 12.21, 10.02], [3.74, 6.54, 9.36], [9.9, 3.27, 11.93], [13.38, 3.72, 7.26], [1.18, 1.15, 2.27], [3.11, 3.17, 7.44], [9.94, 6.75, 11.51], [0.87, 11.57, 4.37], [0.42, 1.0, 5.75], [6.75, 4.72, 10.11], [1.54, 4.16, 4.38], [3.76, 12.83, 2.47], [4.16, 1.64, 4.46], [4.68, 2.1, 0.97], [12.1, 13.43, 5.38], [2.88, 9.7, 7.23], [12.03, 9.69, 4.97], [7.12, 4.25, 3.08], [0.47, 12.4, 7.9], [3.55, 13.19, 6.33], [4.06, 4.97, 12.73], [12.59, 6.43, 9.12], [1.85, 4.81, 1.01], [1.22, 12.47, 0.19], [1.19, 3.95, 10.35], [0.79, 8.42, 10.2], [11.87, 6.26, 5.13], [5.09, 12.95, 13.26], [6.09, 1.78, 11.85], [7.49, 4.99, 13.63]], "Se": [[12.68, 3.86, 1.86], [4.2, 10.18, 10.76], [7.22, 9.7, 12.03], [9.98, 9.57, 8.78], [7.71, 2.39, 4.21], [9.14, 7.91, 0.89], [2.27, 1.56, 12.71], [5.79, 7.79, 12.18], [5.54, 10.49, 4.73], [11.86, 11.69, 1.93], [0.7, 13.06, 11.33], [3.56, 9.76, 14.06], [6.36, 8.1, 7.98], [9.4, 13.69, 13.0], [5.27, 6.84, 1.48], [10.85, 10.21, 12.83], [1.31, 7.44, 12.11], [9.21, 11.96, 11.44], [9.61, 4.36, 8.19], [12.87, 0.95, 13.88], [12.56, 9.53, 11.36], [12.7, 7.56, 1.55], [13.12, 9.53, 6.91], [1.28, 6.54, 7.11], [9.93, 13.15, 2.6], [1.14, 7.86, 4.28], [4.57, 6.96, 3.72]], "Te": [[7.59, 9.13, 4.15], [8.01, 13.5, 5.89], [11.09, 0.55, 8.97], [6.94, 11.82, 7.76], [7.19, 13.41, 10.06], [4.61, 4.83, 6.43], [10.44, 12.4, 6.74], [12.62, 13.18, 12.32], [8.77, 8.04, 7.19], [2.06, 8.72, 1.61], [13.85, 9.73, 0.85], [10.15, 2.61, 4.85], [0.61, 0.2, 9.2], [8.09, 12.85, 0.87], [6.9, 8.91, 1.36], [4.17, 4.35, 3.72], [8.19, 3.4, 0.98], [11.42, 1.73, 2.54], [6.07, 12.75, 3.55], [8.53, 1.43, 8.98], [11.97, 2.66, 10.92]]}}, "density": {"method": "The volume that VASP's r²SCAN+rVV10 gave after the learned potential's quench.", "known_error": "It was about 4% under the measured density in 32 chalcogenide glasses and films.", "g_per_cm3": 4.19}, "thermal_conductivity": {"method": "Calculated by the harmonic theory of Allen and Feldman, in r²SCAN+rVV10 without spin, by our plane-wave PAW DFT code. That relaxed the cell's atoms again at its volume, to 0.003 eV/Å, and found its force constants by perturbation theory, at 420 eV and Γ. They were interpolated to 4×4×4 wavevectors. The long-ranged forces of the Born charges are left out in this cell, where the filled and empty levels at that k-point, which may be a defect's, lie within 0.5 eV, and the levels there are smeared by 0.05 eV. A mode's diffusivity sums its couplings to the others by the heat flux, and we gave that sum's delta function a Gaussian's standard deviation of 0.43 meV, which is four spacings of the lower half of the modes. The modes have Bose–Einstein statistics, and the structure is frozen at every temperature. Anharmonicity, the long free paths of sound waves, any electrons' heat and a film's interfaces are left out.", "known_error": "It usually reads low, and it failed its check on changes. For about 35 chalcogenide glasses and films at room temperature, it gave a median of about 0.75 of the measured value, and 0.6 to 1.15 for eight in ten. Most bulk selenides read about 0.7, as did Ge₂Sb₂Te₅, the best-measured film, while one laboratory's films and two Te-rich glasses mostly read high. It followed the changes among bulk Ge–Ga–Se glasses, but among like tellurides it did worse than assuming none. Other temperatures are unchecked, and many such glasses soften or crystallise below 600 K.", "at_300_k_w_per_m_k": 0.142, "along_x_y_and_z_at_300_k_w_per_m_k": [0.142, 0.136, 0.148], "by_temperature_w_per_m_k": {"100 K": 0.129, "150 K": 0.136, "200 K": 0.139, "250 K": 0.141, "300 K": 0.142, "400 K": 0.143, "500 K": 0.143, "600 K": 0.144}}, "run_times": ["r²SCAN+rVV10 relaxation, perturbation theory and Allen–Feldman sums in our DFT code (100 atoms): 2,918 s on 16 vCPUs (AMD EPYC)."]}